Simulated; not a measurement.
{"material": "CuZn(110) on Hf-ended SrHfO₃(101) (orthorhombic perovskite structure)", "family": "metal films on oxides and halides", "design": {"metal": "CuZn(110)", "substrate": "SrHfO3(101):Hf"}, "interface": "CuZn(110) on Hf-ended SrHfO₃(101) (orthorhombic perovskite structure)", "metal_structure": "caesium chloride", "model": "A clean film on a clean face, at 0 K. It is strained to a common cell with at least six of its atoms to a layer, and never to a smaller one or a multiple of that, even where the two lattices match, so it usually meets the face at many different sites. The work of adhesion is the work to part them, or twice the metal's surface energy if that is less. The contact angle follows from it by the Young–Dupré equation.", "method": "r²SCAN+rVV10 with PAW at 450 eV, in the DFT code. The learned potential PET-MAD searched for the face's reconstruction and the film's placing, and DFT relaxed the lowest that it found, with the ceramic's lower half held and the film's outer layers rigid. There is no dipole correction. Each material's crystal and surface energy, and an insulator's band edges, were calculated once beforehand, and aren't among this design's timed runs.", "check_against_measurements": {"summary": "The work of adhesion was compared with published wetting, mostly read at second hand (Harding 1970, Ogino 1973, Li 1992, Gladkikh 2015, and others). Nearly all is of liquid drops, whose works were divided by 0.78, the median ratio of the liquids' measured tensions to the calculated surface energies. On 46 pairs, changes were 0.73 J/m² off, against 0.84 for predicting none, but changes of substrate alone were no better than predicting none, and Fe, Co and Ni on silica came out about 1 J/m² too low. So the least change is supported only for a change of metal. A single contact angle, fitted to all pairs, does better, at 0.60. Pairs that reacted in the laboratory were left out, though some are allowed here, such as Ti on MgO. The angle was not scored, and the height and the barrier are unchecked. Three pairs that were found later, on Y₂O₃ and BaTiO₃, were missed by 0.4 to 0.6 J/m², and leave those figures nearly as they are. Only 16 of the listed crystals were compared, so the rest are unchecked, as are films of Sb, Bi and compounds.", "properties": {"work of adhesion": {"bar": "missed, with an error in a change of 0.73 J/m² where at most 0.45 was allowed, and 73% of signs right where 80% were needed", "least_change_taken_as_resolved": "0.8 J/m²"}}, "failed": {"a work of adhesion's change between two substrates": "an error in a change of 0.68 J/m², against a bar of 0.45 and 0.60 for predicting no change"}}, "known_limit": "The work to part is the strained film's, while the metal's surface energy is the unstrained one. The contact angle, the cap on the work of adhesion and any interface energy therefore mix the two, and may be biased where the strain changes the film's area by over 5%, as it does in this cell. The size of that bias wasn't calculated.", "warnings": ["This face's ending names its highest atoms, or an ionic crystal's highest cation, which needn't make up its whole outer plane.", "The film is perfectly ordered, and none of its elements is let gather at a face. Its contact angle is only formal."], "work_of_adhesion_J_per_m2": 1.13, "work_to_part_J_per_m2": 1.13, "work_to_part_before_sides_relax_J_per_m2": 1.52, "work_to_part_by_PET_MAD_J_per_m2": 0.73, "given_back_as_sides_relax_J_per_m2": {"film": 0.16, "ceramic": 0.24}, "contact_angle_degrees": 107, "metal_surface_energy_J_per_m2": 1.61, "ceramic_surface_energy_mean_of_both_faces_J_per_m2": 1.5, "first_layer_above_highest_ceramic_atom_angstrom": 2.29, "first_layer_to_nearest_ceramic_atom": {"Cu–O": {"least_angstrom": 2.18, "mean_angstrom": 2.99, "film_atoms": 6, "film_atoms_near_the_least": 2, "near_means_within_angstrom": 0.35}, "Cu–Hf": {"least_angstrom": 2.96, "mean_angstrom": 3.04, "film_atoms": 6, "film_atoms_near_the_least": 6, "near_means_within_angstrom": 0.35}, "Cu–Sr": {"least_angstrom": 4.73, "mean_angstrom": 5.16, "film_atoms": 6, "film_atoms_near_the_least": 2, "near_means_within_angstrom": 0.35}, "Zn–O": {"least_angstrom": 2.05, "mean_angstrom": 2.68, "film_atoms": 6, "film_atoms_near_the_least": 2, "near_means_within_angstrom": 0.35}, "Zn–Hf": {"least_angstrom": 3.1, "mean_angstrom": 3.4, "film_atoms": 6, "film_atoms_near_the_least": 4, "near_means_within_angstrom": 0.35}, "Zn–Sr": {"least_angstrom": 4.36, "mean_angstrom": 4.54, "film_atoms": 6, "film_atoms_near_the_least": 5, "near_means_within_angstrom": 0.35}}, "in_the_top_angstrom_of_a_cell_of_the_bare_face": "8 O and 4 Hf", "area_angstrom2": 66.4, "film_principal_strains": [-0.0098, -0.0645], "angle_as_laid_between_film_shortest_in_plane_bond_and_face_shortest_repeat_degrees": 33.7, "k_mesh": [3, 3, 1], "electron_barrier_with_HSE06_edges_eV": 2.73, "ceramic_HSE06_gap_on_its_mesh_eV": 5.88, "barrier_range_over_the_middle_atoms_eV": 0.16, "barrier_definition": "The bulk's HSE06 conduction edge, lined up on the electrostatic potential at the slab's middle atoms, less the slab's r²SCAN+rVV10 Fermi level. The range is the span of those atoms' line-ups. That span is between single sites of a thin, relaxed slab, and isn't the mean's error. In 173 test designs the innermost atoms alone moved the mean by at most about 0.25 eV.", "bulk_HSE06_and_r2SCAN_edges_seconds_on_16_CPUs": 79, "crystals": ["SrHfO₃ is indexed in Pnma, with a = 5.781 Å, b = 8.139 Å, c = 5.754 Å, as DFT relaxed it. It started from the Materials Project's entry mp-3378, which PET-MAD relaxed first.", "CuZn is indexed in Pm-3m, with a = 2.906 Å, as DFT relaxed it. It started from the Crystallography Open Database's entry 9008814, which PET-MAD relaxed first."], "structure_relaxed_by_PET_MAD": {"cell_angstrom": [[0.0, -8.139, 0.0], [8.156, 0.0, 0.0], [0.0, 0.0, 30.257]], "elements": ["O", "O", "O", "O", "Hf", "Hf", "Hf", "Hf", "O", "O", "O", "O", "Sr", "Sr", "O", "O", "O", "O", "Sr", "Sr", "O", "O", "O", "O", "Hf", "Hf", "Hf", "Hf", "O", "O", "O", "O", "Sr", "Sr", "O", "O", "O", "O", "Sr", "Sr", "O", "O", "O", "O", "Hf", "Hf", "Hf", "Hf", "O", "O", "O", "O", "Sr", "Sr", "O", "O", "O", "O", "Sr", "Sr", "Zn", "Zn", "Zn", "Zn", "Zn", "Zn", "Cu", "Cu", "Cu", "Cu", "Cu", "Cu", "Zn", "Zn", "Zn", "Zn", "Zn", "Zn", "Cu", "Cu", "Cu", "Cu", "Cu", "Cu", "Zn", "Zn", "Zn", "Zn", "Zn", "Zn", "Cu", "Cu", "Cu", "Cu", "Cu", "Cu", "Zn", "Zn", "Zn", "Zn", "Zn", "Zn", "Cu", "Cu", "Cu", "Cu", "Cu", "Cu"], "positions_angstrom": [[2.213, -2.035, 15.941], [4.119, -4.21, 15.896], [4.119, -7.998, 15.9], [6.286, -6.104, 15.905], [2.056, 0.009, 15.672], [6.173, -8.17, 15.663], [6.174, -4.039, 15.662], [2.056, -4.08, 15.673], [6.043, -2.035, 15.342], [0.04, -0.097, 15.287], [0.04, -3.973, 15.287], [1.987, -6.105, 15.323], [4.071, -6.105, 13.842], [-0.052, -6.104, 13.769], [2.342, -3.772, 13.691], [2.344, -0.296, 13.69], [5.884, -7.846, 13.686], [5.884, -4.363, 13.685], [0.138, -2.034, 13.645], [4.19, -2.036, 13.638], [6.376, -2.034, 12.007], [0.046, -4.362, 11.882], [0.046, -7.848, 11.883], [2.422, -6.104, 11.883], [6.165, -0.011, 11.62], [2.084, 0.002, 11.624], [2.085, -4.071, 11.624], [6.165, -4.059, 11.62], [1.75, -2.034, 11.416], [4.124, -0.29, 11.384], [4.124, -3.779, 11.385], [5.949, -6.104, 11.302], [8.139, -6.105, 9.743], [4.013, -6.105, 9.701], [6.409, -3.755, 9.592], [6.409, -0.316, 9.592], [1.866, -7.838, 9.585], [1.866, -4.372, 9.586], [4.247, -2.035, 9.549], [0.141, -2.035, 9.475], [2.399, -2.035, 7.832], [4.136, -4.447, 7.738], [4.136, -7.763, 7.739], [6.572, -6.105, 7.79], [2.1, -8.119, 7.498], [2.1, -4.092, 7.498], [6.171, -0.013, 7.513], [6.171, -4.058, 7.513], [5.749, -2.035, 7.35], [0.062, -0.373, 7.348], [0.062, -3.698, 7.348], [1.788, -6.105, 7.154], [4.154, -6.105, 5.717], [7.92, -6.105, 5.688], [2.281, -3.724, 5.5], [2.281, -0.348, 5.5], [6.045, -7.808, 5.519], [6.045, -4.402, 5.519], [0.37, -2.035, 5.574], [4.061, -2.036, 5.59], [2.737, -2.034, 17.929], [2.703, -6.104, 18.14], [5.636, -2.035, 18.091], [5.678, -6.104, 17.905], [8.225, -2.033, 18.263], [8.303, -6.103, 18.226], [1.465, -4.064, 18.596], [1.465, -0.004, 18.597], [4.189, -4.093, 18.166], [4.191, 0.021, 18.166], [6.89, -4.066, 18.585], [6.889, -0.004, 18.584], [2.898, -4.098, 20.6], [2.899, 0.032, 20.599], [5.483, -4.046, 20.607], [5.483, -0.017, 20.608], [8.263, -4.061, 20.658], [8.262, -0.004, 20.658], [1.516, -2.033, 20.395], [1.48, -6.102, 20.538], [4.126, -2.033, 20.019], [4.275, -6.102, 19.998], [6.876, -2.032, 20.519], [6.881, -6.102, 20.38], [2.829, -2.068, 22.702], [2.829, -6.137, 22.702], [5.548, -2.068, 22.702], [5.548, -6.137, 22.702], [8.267, -2.068, 22.702], [8.267, -6.137, 22.702], [1.47, -4.102, 22.702], [1.47, -0.033, 22.702], [4.188, -4.102, 22.702], [4.188, -0.033, 22.702], [6.907, -4.102, 22.702], [6.907, -0.033, 22.702], [2.829, -4.102, 24.757], [2.829, -0.033, 24.757], [5.548, -4.102, 24.757], [5.548, -0.033, 24.757], [8.267, -4.102, 24.757], [8.267, -0.033, 24.757], [1.47, -2.068, 24.757], [1.47, -6.137, 24.757], [4.188, -2.068, 24.757], [4.188, -6.137, 24.757], [6.907, -2.068, 24.757], [6.907, -6.137, 24.757]]}, "structure_relaxed_by_DFT": {"cell_angstrom": [[0.0, -8.139, 0.0], [8.156, 0.0, 0.0], [0.0, 0.0, 30.257]], "elements": ["O", "O", "O", "O", "Hf", "Hf", "Hf", "Hf", "O", "O", "O", "O", "Sr", "Sr", "O", "O", "O", "O", "Sr", "Sr", "O", "O", "O", "O", "Hf", "Hf", "Hf", "Hf", "O", "O", "O", "O", "Sr", "Sr", "O", "O", "O", "O", "Sr", "Sr", "O", "O", "O", "O", "Hf", "Hf", "Hf", "Hf", "O", "O", "O", "O", "Sr", "Sr", "O", "O", "O", "O", "Sr", "Sr", "Zn", "Zn", "Zn", "Zn", "Zn", "Zn", "Cu", "Cu", "Cu", "Cu", "Cu", "Cu", "Zn", "Zn", "Zn", "Zn", "Zn", "Zn", "Cu", "Cu", "Cu", "Cu", "Cu", "Cu", "Zn", "Zn", "Zn", "Zn", "Zn", "Zn", "Cu", "Cu", "Cu", "Cu", "Cu", "Cu", "Zn", "Zn", "Zn", "Zn", "Zn", "Zn", "Cu", "Cu", "Cu", "Cu", "Cu", "Cu"], "positions_angstrom": [[2.19, -2.036, 15.95], [4.131, -4.17, 15.926], [4.131, -8.043, 15.924], [6.25, -6.106, 15.898], [2.062, 0.009, 15.649], [6.197, -8.179, 15.638], [6.197, -4.033, 15.639], [2.062, -4.081, 15.649], [6.089, -2.036, 15.297], [0.053, -0.07, 15.238], [0.053, -4.003, 15.238], [2.032, -6.106, 15.319], [4.082, -6.106, 13.822], [-0.044, -6.106, 13.748], [2.372, -3.768, 13.681], [2.372, -0.304, 13.681], [5.873, -7.844, 13.677], [5.873, -4.368, 13.677], [0.159, -2.036, 13.623], [4.216, -2.036, 13.609], [6.388, -2.036, 11.996], [0.054, -4.355, 11.878], [0.054, -7.855, 11.877], [2.42, -6.105, 11.88], [6.173, -0.011, 11.613], [2.094, -0.0, 11.616], [2.094, -4.071, 11.616], [6.173, -4.06, 11.613], [1.765, -2.036, 11.409], [4.132, -0.287, 11.374], [4.132, -3.784, 11.374], [5.957, -6.105, 11.307], [8.139, -6.105, 9.743], [4.013, -6.105, 9.701], [6.409, -3.755, 9.592], [6.409, -0.316, 9.592], [1.866, -7.838, 9.585], [1.866, -4.372, 9.586], [4.247, -2.035, 9.549], [0.141, -2.035, 9.475], [2.399, -2.035, 7.832], [4.136, -4.447, 7.738], [4.136, -7.763, 7.739], [6.572, -6.105, 7.79], [2.1, -8.119, 7.498], [2.1, -4.092, 7.498], [6.171, -0.013, 7.513], [6.171, -4.058, 7.513], [5.749, -2.035, 7.35], [0.062, -0.373, 7.348], [0.062, -3.698, 7.348], [1.788, -6.105, 7.154], [4.154, -6.105, 5.717], [7.92, -6.105, 5.688], [2.281, -3.724, 5.5], [2.281, -0.348, 5.5], [6.045, -7.808, 5.519], [6.045, -4.402, 5.519], [0.37, -2.035, 5.574], [4.061, -2.036, 5.59], [2.738, -2.038, 17.925], [2.705, -6.108, 18.14], [5.625, -2.038, 18.147], [5.672, -6.107, 17.886], [8.225, -2.038, 18.198], [8.298, -6.108, 18.205], [1.44, -4.069, 18.548], [1.44, -0.008, 18.548], [4.183, -4.093, 18.099], [4.183, 0.017, 18.098], [6.916, -4.069, 18.536], [6.916, -0.007, 18.535], [2.884, -4.122, 20.512], [2.884, 0.029, 20.512], [5.484, -4.052, 20.516], [5.484, -0.041, 20.515], [8.257, -4.077, 20.589], [8.256, -0.014, 20.589], [1.506, -2.045, 20.308], [1.466, -6.115, 20.466], [4.1, -2.046, 20.057], [4.275, -6.115, 19.995], [6.887, -2.046, 20.453], [6.863, -6.115, 20.305], [2.823, -2.061, 22.626], [2.823, -6.13, 22.626], [5.542, -2.061, 22.626], [5.542, -6.13, 22.626], [8.26, -2.061, 22.626], [8.26, -6.13, 22.626], [1.463, -4.096, 22.626], [1.463, -0.026, 22.626], [4.182, -4.096, 22.626], [4.182, -0.026, 22.626], [6.901, -4.096, 22.626], [6.901, -0.026, 22.626], [2.823, -4.096, 24.681], [2.823, -0.026, 24.681], [5.542, -4.096, 24.681], [5.542, -0.026, 24.681], [8.26, -4.096, 24.681], [8.26, -0.026, 24.681], [1.463, -2.061, 24.681], [1.463, -6.13, 24.681], [4.182, -2.061, 24.681], [4.182, -6.13, 24.681], [6.901, -2.061, 24.681], [6.901, -6.13, 24.681]]}, "run_times": ["search of a film's placings with PET-MAD (108 atoms): 73 s on 16 vCPUs (Intel Xeon).", "r²SCAN+rVV10 relaxation of a slab, 5 runs (48 to 108 atoms): 30 to 302 s each on 16 vCPUs (AMD EPYC, Intel Xeon).", "r²SCAN+rVV10 levels of a slab (108 atoms): 86 s on 16 vCPUs (AMD EPYC)."]}